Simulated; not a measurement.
{"formula": "La2AgAl", "space_group": "Pmm2", "property": "electric field gradients and quadrupole couplings", "method": {"name": "r²SCAN", "program": "dft", "known_error": "In our tests on 74 crystals, 83 quadrupole couplings of various elements lay typically 10% from the measured ones, and within 25% four times in five, though small ones can be far off."}, "notes": ["The gradients are for atoms at rest. Vzz is the tensor's principal value of largest size. A coupling is the size of eQVzz/h, for the isotope's tabulated quadrupole moment Q (Stone, IAEA, INDC(NDS)-0833, 2021). A site's number counts its element's sites in the structure's order."], "caution": "Some of these results are doubtful; see the notes after them.", "structure": {"cell": {"a": 3.76, "b": 5.061, "c": 5.606}, "sites": [["La", "1a", 0, 0, 0], ["La", "1b", 0, 0.5, 0.3823], ["Ag", "1c", 0.5, 0, 0.5422], ["Al", "1d", 0.5, 0.5, 0.8592]], "relaxed_in": "r²SCAN", "starting_structure": "a calculated one from the Alexandria database"}, "values": {"sites": {"La1": {"Vzz_1e21_V_per_m2": -8.93, "asymmetry": 0.6, "isotope": "139La", "quadrupole_coupling_size_MHz": 44.5, "highest_NQR_line_MHz": 9.17}, "La2": {"Vzz_1e21_V_per_m2": 7.58, "asymmetry": 0.8, "isotope": "139La", "quadrupole_coupling_size_MHz": 37.7, "highest_NQR_line_MHz": 7.53}, "Ag": {"Vzz_1e21_V_per_m2": 5.64, "asymmetry": 0.15}, "Al": {"Vzz_1e21_V_per_m2": 1.31, "asymmetry": 0.31, "Vzz_axis": "along a", "isotope": "27Al", "quadrupole_coupling_size_MHz": 4.64, "highest_NQR_line_MHz": 1.37}}}, "ground_state": {"method": "r²SCAN", "program": "dft", "energy_above_hull_meV_per_atom": 47, "magnetic_order": "none"}, "notes_on_the_results": {"notes": ["By Löwdin's projections, Al's p orbital along the axis of Vzz holds 0.68 electrons, and the two across it 0.83 each on average. These counts move charge from anions to cations, so they compare only between sites with like neighbours, and to about 0.03 electron. In our tests an imbalance of under 0.2 electron followed the gradient poorly.", "At La1, La2 and Ag, a coarser mesh of k-points may change the gradient by up to a quarter, or by 0.04 × 10²¹ V/m² where it is small.", "Where the asymmetry is near 1, Vzz's sign and axis say little.", "The remaining notes are on the crystal's structure and ground state.", "Another structure of this formula, one from Alexandria in space group P4/mmm, lies 14 meV per atom below the crystal."]}, "run_times": {"this_property": ["r²SCAN single point with electric field gradients, 2 runs (4 atoms): 11 s (3,696 k-points) and 44 s (9,408 k-points) on 16 vCPUs.", "r²SCAN single point (4 atoms, 1,980 k-points): 79 s on 4 vCPUs (Intel Xeon).", "Together these used 20 vCPU-minutes."]}}